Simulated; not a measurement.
{"formula": "CaNi2O4", "space_group": "Pbcm", "property": "electronic permittivity and Born charges", "method": {"name": "HSE06 perturbation theory, with the ions held, on the structure from r²SCAN+U (U = 2.4 eV on Ni), in its magnetic order", "program": "dft", "known_error": "In our tests of HSE06 on 15 magnetic insulators, beside four in which it gave no value or didn't finish, the electronic permittivity was typically 6% from the measured one, and no crystal's mean error was much over 10%, except in two compounds of Eu, whose values were 20 and 51% too high."}, "notes": ["The indices and the reflectance, at normal incidence, hold well below the gap and above the vibrations, and the polarisability is by Clausius and Mossotti's relation. A single permittivity is a mean over directions, and the single index and the reflectance follow from the mean electronic permittivity. The principal indices are listed lowest first, and the birefringence is their spread.", "Tensors have x along a and y in the plane of a and b, and a Born tensor is that of the atom at its site's listed position, with a row for each direction of the field. An element's sites are numbered in the structure's order.", "The structure's stability wasn't tested in HSE06.", "The remaining notes are on the crystal's structure and ground state.", "In our tests on oxides, the gap in r²SCAN with a U missed measured ones by 0.5 eV on average, and was about as often too wide as too narrow.", "r²SCAN+U can choose the wrong magnetic order, or give one to a crystal that really has none."], "caution": "Some of these results are doubtful; see the notes after them.", "structure": {"cell": {"a": 3.079, "b": 9.678, "c": 9.485}, "sites": [["Ca", "4d", 0.2094, 0.1465, 0.25], ["Ni", "8e", 0.269, 0.6091, 0.5691], ["O", "4c", 0.1241, 0.25, 0], ["O", "4d", 0.2899, 0.8139, 0.25], ["O", "8e", 0.2793, 0.5205, 0.1063]], "relaxed_in": "r²SCAN+U (U = 2.4 eV on Ni)", "starting_structure": "a calculated one from the Materials Project"}, "values": {"electronic_permittivity": 6.83, "refractive_index": 2.61, "principal_refractive_indices": [2.523, 2.648, 2.666], "birefringence": 0.143, "reflectance_below_the_gap": 0.199, "electronic_polarisability_Å3_per_formula_unit": 11.1, "electronic_permittivity_tensor": [[6.36, 0, 0], [0, 7.11, 0], [0, 0, 7.01]], "born_charges_e": [{"site": "Ca", "mean": 2.6, "tensor": [[2.49, -0.13, 0], [0.01, 2.69, 0], [0, 0, 2.62]]}, {"site": "Ni", "mean": 2.75, "tensor": [[2.74, 0.09, -0.17], [-0.52, 2.89, 0.25], [-0.04, 0.85, 2.63]]}, {"site": "O1", "mean": -2.2, "tensor": [[-2.49, 0, 0], [0, -2.84, -0.89], [0, -0.59, -1.26]]}, {"site": "O2", "mean": -2.08, "tensor": [[-1.33, 0.36, 0], [0.08, -1.46, 0], [0, 0, -3.45]]}, {"site": "O3", "mean": -1.92, "tensor": [[-2.07, -0.13, -0.09], [0.2, -2.09, 0.09], [-0.12, 0.09, -1.59]]}]}, "ground_state": {"method": "r²SCAN+U", "program": "dft", "energy_above_hull_meV_per_atom": 29, "magnetic_order": "ferromagnetic"}, "notes_on_the_results": {"notes": ["Where the gap without exact exchange is narrow or closed, as it is here, HSE06's electronic permittivity can be far off.", "The remaining notes are on the crystal's structure and ground state.", "Another structure of this formula, one from the Materials Project in space group Pnma, lies 19 meV per atom below the crystal."]}, "run_times": {"this_property": ["HSE06 single point (28 atoms, 32 k-points, spin-polarised): 6.0 min on 16 vCPUs (Intel Xeon).", "HSE06 DFPT permittivity and Born charges with their ground state (28 atoms, 32 k-points, further k-points of its own for the field's response, spin-polarised): 22 min on 32 vCPUs (Intel Xeon).", "Together these used 13 vCPU-hours."]}}